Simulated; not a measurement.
{"fragment": "Al(N(CH3)2)3", "formula": "AlC6H18N3", "covered_by": "tmm*, 3 in the cell, or 1.9 a nm²", "abbreviations": {"tmm": "trimethylenemethane, C4H6"}, "face": "RuAl(100)", "about": "Part of a network of reactions for the thermal atomic layer deposition of RuAl on itself. The slab was cut from the crystal at rev-vdW-DF2's lattice (a = 2.993 Å), and is 8.8 Å thick, with its lowest 57% of atoms held and Al outermost. In rev-vdW-DF2 it had the lowest surface energy of 8 endings of 5 low-index faces that aren't polar, each in its smallest cell, at chemical potentials midway between those of the film's equilibria with its two neighbouring solids. In rev-vdW-DF2's tests of this slab with Cl, CO and an adatom, a finer k-mesh than the energies' moved an energy of adsorption by up to 0.02 eV (0.9%), a wider cell (where the site was the same) by 0.02 eV (0.9%), and more held layers by 0.02 eV (1.2%), where the percentages are of those energies' mean size.", "method": "Plane-wave PAW DFT in our DFT code. rev-vdW-DF2 made the structures and vibrations, from starts that learned potentials proposed, and r²SCAN+rVV10, optB88-vdW and RPBE are single points on those structures. optB88-vdW is close kin to rev-vdW-DF2, so their agreement shows little. RPBE has no dispersion, so it binds large fragments too weakly, to the slab and to each other. A star marks what is adsorbed. Energies are electronic, with no zero-point energy unless they say so. PET-MAD ran with D3 dispersion. The slab is Al72Ru54, with its lowest 72 atoms held, in a cell of 1.61 nm² by 30 Å, with a dipole correction. Its k-mesh is 2×2 shifted for structures and 3×3 for energies, which are extrapolated from a Gaussian smearing of 0.2 eV. Each energy had a search for lower electronic states. rev-vdW-DF2's also tested for a magnet, and the other methods have spin only where it found one. In a bond or a structure the slab's atoms are marked (s) and the layer's (l), and z is from the slab's highest atom under the layer alone. Atoms count as bonded within 1.22 times the sum of their covalent radii plus 0.1 Å, and hollows of different stacking aren't told apart. Wavenumbers are with the slab held still, so by the reduced mass the stretch of a bond to one of its atoms is too low, by up to about half where that atom is much the lighter. The layer is held still too, so the stretch of a heavy atom's bond to one of its light atoms can be several times too low. The layer's copies are spectators, and whatever the equation names is added to them. Every structure has that same count, which stay whole on the slab but are arranged anew, and its energy is taken against the layer alone, as its own search arranged it, which needn't be the lowest way. What is added can squeeze the spectators into the rest of a small cell, which can cost more than on a wide face at this coverage. Only a metal atom that is added, bare or in a complex, may bond to spectators, and not if one of its ligands is their like. Any other bond to one counts as another species, and so as another step. Whether such a layer would form, or last at a process's temperature, isn't tested here.", "the_layer_alone_in_rev-vdW-DF2": {"copies_by_their_bonds": {"C to 1 Al (×3)": 3}}, "known_errors": ["Against 9 binding energies of H, O and small molecules on Ru, Rh and Ir, derived from measurements, the mean absolute error was 0.33 eV (29% of the mean size) in rev-vdW-DF2, 0.49 (43%) in r²SCAN+rVV10, 0.33 (29%) in optB88-vdW and 0.29 (25%) in RPBE. In rev-vdW-DF2, all of them were too strong. RPBE's error is mostly that of NH₃ and two alkanes, which it binds too weakly or not at all. In rev-vdW-DF2, 7 differences between them of over 0.2 eV (0.61 on average) were 25% off, and 100% had the right sign. So rev-vdW-DF2 missed our pass mark (0.2 eV and 25%, with differences under 50% off and 85% right in sign). Trends between faces are barely tested. No measured case had a halogen, a precursor or a large ligand, or was on Mo or a compound.", "In all 26 whole reactions that were checked against tabulated enthalpies (of metal halides, carbonyls and RuO₄), all four methods put the way from the gaseous precursor to the film too far uphill, by a mean 1.6 to 1.9 eV a molecule (47% to 57% of the mean size). Their spread doesn't show this error, and how it's shared among the steps is unknown.", "That check is of clean faces. Among spectators only two values were checked, water's binding among O on Ru and CO's barrier to burning among O on Rh (with 0.44 of a layer, against the measured 0.5), and the mean absolute error was 0.18 eV (20% of the mean size) in rev-vdW-DF2, 0.33 (37%) in r²SCAN+rVV10, 0.18 (21%) in optB88-vdW and 0.27 (30%) in RPBE. These are too few for a pass.", "A lower arrangement may exist. A fragment that is no step's reactant has seldom had such a start.", "Of 161 random states and tops on covered faces, a search twice as long from another seed found one lower by over 0.1 eV for 29 (18%), by 1.12 eV at most, and only a higher one for 25. It found one for 1 of the 2 that had none.", "In 14 random cases with no spin in the narrower cells, VASP's r²SCAN+rVV10 gave the saddles' heights over their two ends within 0.008 eV of this program's on average (1.0% of their mean size), and 0.04 eV at worst."], "search": "The learned potential PET-MAD relaxed 56 starts, and then 32 changes to the lowest. The starts brought the free molecule down onto the layer or into a hole in it, or took its poses from the clean face, so a lower form may lie behind a barrier. Another learned potential relaxed the lowest again. DFT relaxed 5 of the proposed structures.", "reaction": "Al(N(CH3)2)3(g) → Al(N(CH3)2)3*", "its_energy_eV": {"covered": {"rev-vdW-DF2": -2.3, "r²SCAN+rVV10": -2.56, "optB88-vdW": -2.45, "RPBE": 0.25, "range": "2.81 eV, 149% of their mean size (0.26 eV without RPBE)", "signs": "differ, but only by RPBE's"}, "clean": {"rev-vdW-DF2": -2.96, "r²SCAN+rVV10": -3.12, "optB88-vdW": -3.05, "RPBE": -1.15}}, "rise_from_the_clean_face_eV": {"rev-vdW-DF2": 0.66, "r²SCAN+rVV10": 0.56, "optB88-vdW": 0.6, "RPBE": 1.4, "range": "0.84 eV, 104% of their mean size (0.10 eV without RPBE)", "signs": "agree"}, "entrance": "PET-MAD pressed the molecule through the layer onto the slab and lifted it off in several ways, and DFT relaxed only the highest point of the lowest one or two, with the height of its centre held and springs that keep its bonds from stretching far, which can raise it. A point whose layer then moved by over 0.8 Å is passed over, so the easiest way in may be lower. It lay 4.5 Å from the slab, and at -0.30 eV against the free molecule in rev-vdW-DF2. So no clear barrier over the gas was seen, but the potential may hide one further in.", "in_rev-vdW-DF2": {"bonded": "Al to 4 Al and 1 Ru; N to 1 Al (×2)", "bonded_on_the_clean_face": "Al to 4 Al and 1 Ru; N to 1 Al (×2)", "bonds_to_the_slab_Å": {"Al1–Ru(s)": [2.66], "Al1–Al(s)": [2.69, 2.72, 3.09, 3.12], "N6–Al(s)": [2.03], "N15–Al(s)": [2.0]}, "own_bonds_Å": {"Al1–N6": 1.97, "C2–N6": 1.48, "N6–C7": 1.47, "Al1–N15": 2.01, "C11–N15": 1.47, "N15–C16": 1.47, "Al1–N24": 1.84, "C20–N24": 1.45, "N24–C25": 1.46}, "bader_charge_e": -0.44, "bader_charges_e": {"Al1": 2.2, "C2": 0.32, "N6": -1.49, "C7": 0.31, "C11": 0.31, "N15": -1.49, "C16": 0.31, "C20": 0.35, "N24": -1.37, "C25": 0.34}, "work_function_eV": {"the_layer_alone": 3.78, "with_it": 3.49}, "to_the_nearest_spectators_Å": ["H4–H(l) 1.81", "H13–H(l) 1.94", "C7–H(l) 2.26"], "structure_Å": "Al1 0.00 0.00 1.63; C2 -2.73 -0.52 2.84; H3 -2.20 -0.87 3.73; H4 -3.61 0.04 3.19; H5 -3.09 -1.39 2.28; N6 -1.90 0.36 1.99; C7 -2.06 1.72 2.53; H8 -1.39 2.42 2.02; H9 -1.83 1.76 3.61; H10 -3.10 2.06 2.38; C11 -0.84 -2.89 2.52; H12 -0.97 -2.70 3.60; H13 -0.52 -3.94 2.41; H14 -1.82 -2.79 2.03; N15 0.15 -1.98 1.92; C16 1.43 -2.22 2.60; H17 1.81 -3.24 2.40; H18 2.18 -1.51 2.23; H19 1.34 -2.09 3.69; C20 2.31 1.28 3.00; H21 2.43 2.20 3.62; H22 3.01 0.53 3.43; H23 2.66 1.53 1.99; N24 0.94 0.82 2.99; C25 0.50 0.61 4.36; H26 -0.50 0.15 4.40; H27 1.19 -0.06 4.92; H28 0.45 1.56 4.93; Ru(s) 0.16 0.25 -1.01; Al(s) 0.22 -2.07 -0.07; Al(s) 0.20 2.51 -0.21; Al(s) 2.43 0.29 -0.25; Al(s) -2.13 0.31 -0.03; H(l) -5.13 -0.39 2.29; H(l) 1.06 -5.07 2.40; H(l) -2.56 3.92 2.62"}, "run_times": ["a search for a fragment's layers with the learned potential PET-MAD (226 atoms): 5,346 s on 16 vCPUs (AMD EPYC).", "anneals by molecular dynamics, and relaxations with a learned potential, and not DFT (156 atoms): 109 s on one shared H100.", "relaxations with a learned potential, and not DFT, 2 runs (156 to 184 atoms): 1 to 2 s each on one shared H100.", "rev-vdW-DF2 relaxation of a slab in our DFT code, 9 runs (156 to 184 atoms): 99 to 885 s each on 16 vCPUs (AMD EPYC, Intel Xeon).", "rev-vdW-DF2 single point on a slab in our DFT code, with a search for lower electronic states, 6 runs (156 to 184 atoms): 119 to 877 s each on 16 vCPUs (AMD EPYC, Intel Xeon).", "a search for a fragment's poses with the learned potential PET-MAD (154 atoms): 1,726 s on 16 vCPUs (AMD EPYC).", "a search for a fragment's poses among spectators with the learned potential PET-MAD (184 atoms): 2,382 s on 16 vCPUs (Intel Xeon).", "r²SCAN+rVV10 single point on a slab in our DFT code, with a search for lower electronic states, 4 runs (156 to 184 atoms): 254 to 945 s each on 16 vCPUs (AMD EPYC, Intel Xeon).", "optB88-vdW single point on a slab in our DFT code, with a search for lower electronic states, 4 runs (156 to 184 atoms): 108 to 378 s each on 16 vCPUs (AMD EPYC, Intel Xeon).", "RPBE single point on a slab in our DFT code, with a search for lower electronic states, 4 runs (156 to 184 atoms): 94 to 129 s each on 16 vCPUs (AMD EPYC, Intel Xeon).", "rev-vdW-DF2 force constants of an adsorbate by finite differences in our DFT code, 5 runs (184 atoms): 1,533 to 5,233 s each on 16 vCPUs (AMD EPYC, Intel Xeon).", "rev-vdW-DF2 relaxation with a molecule's height held in our DFT code, with the learned potential PET-MAD choosing the steps, 2 runs (184 atoms): 342 to 430 s each on 16 vCPUs (Intel Xeon).", "a run of our DFT code that needed more memory (184 atoms): 252 s on 16 vCPUs (AMD EPYC).", "rev-vdW-DF2 single point on a slab in our DFT code, with a search for lower electronic states (184 atoms): 185 s on 32 vCPUs (AMD EPYC)."]}